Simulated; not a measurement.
{"formula": "MnSbF4", "space_group": "I4_1/amd", "property": "relaxed structure and formation energy", "method": {"name": "r²SCAN+U (U = 1.7 eV on Mn)", "program": "dft", "known_error": "On oxides and halides with a U in our tests, it missed measured formation enthalpies by 0.03 eV per atom and volumes by 1% on average. Its competing phases and elements may have used any of our builds. Put on one zero, their energies agreed within 0.13 meV per atom in nine of ten, but about one magnetic run in fifty ended in another state."}, "notes": ["A learned potential took the relaxation's first steps, and DFT finished it. No distortion of lower symmetry was looked for, except any that an order of spins or orbitals brings, so the crystal may be unstable against one.", "The values with spin–orbit coupling rest on a further run, with no atom moved and the spins started along c. All the others leave it out.", "The hull is built from a list of measured and predicted phases of these elements, in the same method. Most of those were relaxed by a learned potential and then loosely by DFT, which in a few left the potential's cell as it was.", "The energies of the metals with a U, and of O₂, F₂ and Cl₂, each have a shift that is fitted to measured formation enthalpies.", "In our tests on fluorides of Cr and Co, the method favoured the metal's higher valence by about 0.2 eV per metal atom, which bears on the energy above the hull.", "The formation energy is relative to Mn's fitted energy, rhombohedral Sb and F₂'s fitted energy.", "Our list of phases has no other structure of this formula, so none was compared.", "In our tests on five chlorides and bromides, the gap in r²SCAN with a U was up to 1.5 eV too narrow. We have tested no fluoride, whose gap may be several eV too narrow.", "r²SCAN+U can choose the wrong magnetic order, or give one to a crystal that really has none."], "caution": "Some of these results are doubtful; see the notes after them.", "values": {"formation_energy_eV_per_atom": -2.213, "energy_above_hull_meV_per_atom": 373, "band_gap_eV": 0.93, "gap_is_direct": false, "least_direct_gap_eV": 0.95, "density_g_per_cm3": 4.4, "volume_Å3_per_atom": 15.91, "magnetic_order": "antiferromagnetic", "kind_of_order_is_decided_in_this_method": true, "net_moment_μB_per_formula_unit": 0.0, "formation_energy_with_spin_orbit_eV_per_atom": -2.208, "band_gap_with_spin_orbit_eV": 0.89, "dimensions_of_bonding": 3, "is_polar": false, "nearest_neighbours_Å": {"Mn–F": 2.06, "Sb–F": 2.21}, "neighbours": {"Mn": "4 F at 2.06 Å and 2 Sb at 2.98 Å [MnF₄, with angles of 99 and 133°]", "Sb": "4 F at 2.21 Å and 2 Mn at 2.98 Å [SbF₄, with angles of 95 and 145°]", "F": "1 Mn at 2.06 Å and 1 Sb at 2.21 Å (Mn–F–Sb 174°)"}, "lowest_mixture_of_other_formulas": [{"formula": "MnF2", "space_group": "P4_2/mnm", "share_of_atoms": 0.5, "formation_energy_eV_per_atom": -2.953, "structure_is_from": "the Materials Project"}, {"formula": "SbF3", "space_group": "Ama2", "share_of_atoms": 0.444, "formation_energy_eV_per_atom": -2.497, "structure_is_from": "the Materials Project"}, {"formula": "Sb", "share_of_atoms": 0.056}], "energy_above_that_mixture_meV_per_atom": 373}, "structure": {"origin_choice": 2, "cell": {"a": 8.003, "c": 5.961}, "sites": [["Mn", "4a", 0, 0.75, 0.125], ["Sb", "4b", 0, 0.25, 0.375], ["F", "16h", 0, 0.0136, 0.7375]], "relaxed_in": "r²SCAN+U (U = 1.7 eV on Mn)", "before_relaxation": {"source": "a calculated one from the Alexandria database", "space_group": "I4_1/amd", "origin_choice": 2, "cell": {"a": 7.983, "c": 6.357}, "sites": [["Mn", "4a", 0, 0.75, 0.125], ["Sb", "4b", 0, 0.25, 0.375], ["F", "16h", 0, 0.0171, 0.7267]]}}, "notes_on_the_results": {"notes": ["In a separate calculation of its elastic constants at 0 K, a strain lowered the structure's energy, so it came out mechanically unstable. These values are for it undistorted.", "Through its 4 F, Mn shares corners with 4 Sb. Through its 4 F, Sb shares corners with 4 Mn.", "The relaxed crystal is itself among the listed phases, one from Alexandria.", "Occupations of the d shells' natural orbitals, out of 1 for each spin, with U = 1.7 eV on Mn: Mn, majority 1.00, 0.99 × 3, 0.97 and minority 0.12, 0.07, 0.04 × 2, 0.03.", "The band gap is indirect, from the zone-boundary point k = (0.5, 0.5, 0) to a point near k = (0.5, 0.5, 0.17). At their nearest, the two edges' k-points lie 0.17 Å⁻¹ apart. The least direct gap lies at the zone-boundary point k = (0.5, 0.5, 0). Here k is in the reciprocal axes of the conventional cell."]}, "run_times": {"relaxation_and_ground_state": ["The learned potential PET-OMat, first guess at the structure, which DFT may not use (12 atoms): 9 s on 4 vCPUs (AMD EPYC).", "r²SCAN+U single point, 6 runs (12 atoms, spin-polarised): from 9 s (45 k-points) to 31 s (256 k-points) on 4 vCPUs (AMD EPYC), summing to 1.8 min.", "r²SCAN+U single point, 5 runs (spin-polarised): from 11 s (24 atoms, 80 k-points, light settings) to 66 s (24 atoms, 108 k-points, light settings) on 16 vCPUs (AMD EPYC), summing to 1.9 min.", "r²SCAN+U search for the lowest filling of the orbitals (12 atoms, 3×3×3 k-mesh, spin-polarised, light settings): 21 s on 4 vCPUs (AMD EPYC).", "r²SCAN+U relaxation, 2 runs (12 atoms, spin-polarised, 6 steps): 12 s (192 k-points) and 16 s (96 k-points) on 16 vCPUs (AMD EPYC).", "r²SCAN+U single point with band energies, 3 runs (12 atoms, 256 k-points, spin-polarised): from 12 s (bands at 17 k-points) to 19 s (bands at 96 k-points) on 16 vCPUs (AMD EPYC), summing to 49 s.", "r²SCAN+U single point with band energies (12 atoms, 81 k-points, bands at 11 k-points, spin-polarised): 23 s on 4 vCPUs (AMD EPYC).", "r²SCAN+U+SOC single point with band energies (12 atoms, 81 k-points, bands at 11 k-points): 58 s on 16 vCPUs (AMD EPYC).", "Together these used 78 vCPU-minutes."]}}